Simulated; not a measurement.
{"formula": "HfTi2Ni2Pd2As4", "space_group": "Pm", "property": "relaxed structure and formation energy", "method": {"name": "r²SCAN", "program": "dft", "known_error": "On compounds other than oxides and halides in our tests, it missed measured formation enthalpies by 0.06 eV per atom and volumes by 1.6% on average. Its competing phases and elements may have used any of our builds. Put on one zero, their energies agreed within 0.13 meV per atom in nine of ten, but about one magnetic run in fifty ended in another state."}, "notes": ["A learned potential took the relaxation's first steps, and DFT finished it. No distortion of lower symmetry was looked for, except any that an order of spins or orbitals brings, so the crystal may be unstable against one.", "The values with spin–orbit coupling rest on a further run, with no atom moved. All the others leave it out.", "The hull is built from a list of measured and predicted phases of these elements, in the same method. Most of those were relaxed by a learned potential and then loosely by DFT, which in a few left the potential's cell as it was.", "In our tests the cohesive energies of 22 transition metals missed by 0.4 eV per atom on average, and a compound carries its elements' errors in proportion.", "The states at the Fermi level are averaged over about 0.1 eV.", "A label such as Ti1 counts that element's sites, in the structure's order.", "The formation energy is relative to hcp Hf, ω-Ti (lower in r²SCAN than its usual form), ferromagnetic fcc Ni, fcc Pd (ferromagnetic in r²SCAN, unlike the real metal; the moments lower that metal by about 10 meV per Pd atom) and black As (not its usual form).", "Our list of phases has no other structure of this formula, so none was compared."], "structure": {"cell": {"a": 6.333, "b": 3.75, "c": 7.401, "beta": 91.79}, "sites": [["Hf", "1a", 0, 0, 0], ["Ti", "1a", 0.5012, 0, 0.1356], ["Ti", "1b", 0.9263, 0.5, 0.6344], ["Ni", "1a", 0.6009, 0, 0.7604], ["Ni", "1b", 0.3181, 0.5, 0.8767], ["Pd", "1a", 0.0978, 0, 0.3852], ["Pd", "1b", 0.8145, 0.5, 0.2557], ["As", "1a", 0.2263, 0, 0.699], ["As", "1a", 0.6778, 0, 0.456], ["As", "1b", 0.2399, 0.5, 0.1914], ["As", "1b", 0.6946, 0.5, 0.9277]], "relaxed_in": "r²SCAN", "before_relaxation": {"source": "a calculated one from the Open Quantum Materials Database", "space_group": "Pm", "cell": {"a": 6.342, "b": 3.783, "c": 7.444, "beta": 91.53}, "sites": [["Hf", "1a", 0, 0, 0], ["Ti", "1a", 0.4997, 0, 0.1338], ["Ti", "1b", 0.9295, 0.5, 0.6361], ["Ni", "1a", 0.6053, 0, 0.7601], ["Ni", "1b", 0.3163, 0.5, 0.8778], ["Pd", "1a", 0.0984, 0, 0.3858], ["Pd", "1b", 0.8135, 0.5, 0.2564], ["As", "1a", 0.2293, 0, 0.6981], ["As", "1a", 0.6759, 0, 0.4545], ["As", "1b", 0.2397, 0.5, 0.1951], ["As", "1b", 0.6952, 0.5, 0.9291]]}}, "values": {"formation_energy_eV_per_atom": -0.761, "energy_above_hull_meV_per_atom": 31, "cohesive_energy_eV_per_atom": 4.83, "band_gap_eV": 0.0, "states_at_fermi_level_per_eV_per_atom": 0.16, "unenhanced_sommerfeld_coefficient_mJ_per_K2_per_mol_of_atoms": 0.38, "density_g_per_cm3": 8.54, "volume_Å3_per_atom": 15.97, "magnetic_order": "none", "formation_energy_with_spin_orbit_eV_per_atom": -0.759, "band_gap_with_spin_orbit_eV": 0.0, "states_at_fermi_level_with_spin_orbit_per_eV_per_atom": 0.16, "dimensions_of_bonding": 3, "is_polar": true, "nearest_neighbours_Å": {"Ni–As": 2.31, "Pd–As": 2.44, "Ti–As": 2.54, "Hf–As": 2.69}, "neighbours": {"Hf": "5 As (1 at 2.69, 2 at 2.73 and 2 at 2.77 Å), 3 Pd (1 at 2.90 and 2 at 2.94 Å), 3 Ni (2 at 2.92 and 1 at 3.04 Å) and 4 Ti (1 at 3.30, 2 at 3.31 and 1 at 3.34 Å)", "Ti1": "5 As (2 at 2.54, 1 at 2.59 and 2 at 2.74 Å), 3 Pd (2 at 2.85 and 1 at 3.20 Å), 3 Ni (1 at 2.87 and 2 at 2.90 Å) and 2 Hf at 3.30 and 3.34 Å [1 more As at 3.62 Å]", "Ti2": "5 As (1 at 2.66, 2 at 2.70 and 2 at 2.76 Å), 3 Pd at 2.87 Å, 3 Ni (2 at 2.96 and 1 at 3.02 Å) and 2 Hf at 3.31 Å", "Ni1": "4 As (2 at 2.31, 1 at 2.32 and 1 at 2.40 Å), 2 Ni at 2.75 Å, 3 Ti (1 at 2.87 and 2 at 2.96 Å) and 1 Hf at 3.04 Å [NiAs₄ tetrahedron, angles 93 to 117°]", "Ni2": "4 As (2 at 2.35 and 2 at 2.40 Å), 2 Ni at 2.75 Å, 3 Ti (2 at 2.90 and 1 at 3.02 Å) and 2 Hf at 2.92 Å [NiAs₄ tetrahedron, angles 95 to 119°]", "Pd1": "4 As (1 at 2.44, 2 at 2.54 and 1 at 2.73 Å), 2 Pd at 2.75 Å, 3 Ti (2 at 2.87 and 1 at 3.20 Å) and 1 Hf at 2.90 Å [PdAs₄ tetrahedron, uneven bonds, angles 95 to 118°]", "Pd2": "4 As (1 at 2.52, 2 at 2.56 and 1 at 2.75 Å), 2 Pd at 2.75 Å, 3 Ti (2 at 2.85 and 1 at 2.87 Å) and 2 Hf at 2.94 Å [PdAs₄ tetrahedron, angles 94 to 117°]", "As1": "3 Ni (2 at 2.35 and 1 at 2.40 Å), 1 Pd at 2.44 Å, 1 Hf at 2.69 Å and 2 Ti at 2.70 Å", "As2": "1 Ni at 2.32 Å, 3 Pd (2 at 2.56 and 1 at 2.73 Å) and 3 Ti (1 at 2.59 and 2 at 2.76 Å)", "As3": "1 Ni at 2.40 Å, 3 Pd (2 at 2.54 and 1 at 2.75 Å), 2 Ti at 2.54 Å and 2 Hf at 2.77 Å", "As4": "3 Ni (2 at 2.31 and 1 at 2.40 Å), 1 Pd at 2.52 Å, 3 Ti (1 at 2.66 and 2 at 2.74 Å) and 2 Hf at 2.73 Å"}, "shortest_distances_of_other_pairs_Å": {"Hf–Hf": 3.75, "Ti–Ti": 3.75}, "lowest_mixture_of_other_formulas": [{"formula": "Ti3Ni4As4", "space_group": "Pm", "share_of_atoms": 0.5, "formation_energy_eV_per_atom": -0.76, "structure_is_from": "OQMD"}, {"formula": "Hf3Pd4As4", "space_group": "Pm", "share_of_atoms": 0.283, "formation_energy_eV_per_atom": -0.847, "structure_is_from": "OQMD"}, {"formula": "HfPd5As", "space_group": "P4/mmm", "share_of_atoms": 0.097, "formation_energy_eV_per_atom": -0.684, "structure_is_from": "Alexandria"}, {"formula": "TiAs", "space_group": "P6_3/mmc", "share_of_atoms": 0.091, "formation_energy_eV_per_atom": -1.06, "structure_is_from": "the Materials Project"}, {"formula": "PdAs2", "space_group": "Pa-3", "share_of_atoms": 0.03, "formation_energy_eV_per_atom": -0.345, "structure_is_from": "the Materials Project"}], "energy_above_that_mixture_meV_per_atom": 31}, "notes_on_the_results": {"notes": ["Through its 5 As, Hf shares edges with 2 Hf, 4 Ti, 3 Ni and 3 Pd, and corners with 4 Ti, 5 Ni and 3 Pd. Through its 5 As, Ti1 shares edges with 2 Hf, 2 Ti, 3 Ni and 3 Pd, and corners with 4 Hf, 4 Ti (Ti–As–Ti 131 to 137°), 3 Ni and 5 Pd. Through its 5 As, Ti2 shares edges with 2 Hf, 2 Ti, 3 Ni and 3 Pd, and corners with 4 Ti (Ti–As–Ti 131 to 137°), 5 Ni and 3 Pd. Through its 4 As, Ni1 shares edges with 1 Hf, 3 Ti and 2 Ni, and corners with 3 Hf, 5 Ti, 2 Ni (Ni–As–Ni 108°) and 6 Pd. Through its 4 As, Ni2 shares edges with 2 Hf, 3 Ti and 2 Ni, and corners with 2 Hf, 3 Ti, 2 Ni (Ni–As–Ni 106°) and 6 Pd. Through its 4 As, Pd1 shares edges with 1 Hf, 3 Ti and 2 Pd, and corners with 3 Hf, 3 Ti, 6 Ni and 2 Pd (Pd–As–Pd 95°). Through its 4 As, Pd2 shares edges with 2 Hf, 3 Ti and 2 Pd, and corners with 5 Ti, 6 Ni and 2 Pd (Pd–As–Pd 94°).", "No lower state came from starting with parallel or opposed spins.", "It has no gap, as the valence and conduction bands overlap, by at least 0.26 eV.", "With spin–orbit coupling it has no gap, as the valence and conduction bands overlap by at least 0.25 eV. Without it there is none, as they overlap by at least 0.26 eV. The two overlaps come from different k-points, so a change in them needn't all be the coupling's."]}, "run_times": {"relaxation_and_ground_state": ["The learned potential PET-OMat, first guess at the structure, which DFT may not use (11 atoms): 12 s on 4 vCPUs (Intel Xeon).", "r²SCAN single point, 3 runs (11 atoms): from 24 s (192 k-points, light settings) to 29 s (54 k-points, spin-polarised) on 4 vCPUs (AMD EPYC), summing to 77 s.", "r²SCAN single point, 9 runs: from 15 s (11 atoms, 192 k-points, spin-polarised, light settings) to 77 s (22 atoms, 96 k-points, spin-polarised, light settings) on 16 vCPUs (AMD EPYC), summing to 4.8 min.", "r²SCAN relaxation (11 atoms, 210 k-points, 6 steps): 24 s on 16 vCPUs (AMD EPYC).", "r²SCAN single point with band energies, 2 runs (11 atoms, 270 k-points): 50 s (bands at 371 k-points) and 69 s (bands at 1,165 k-points) on 16 vCPUs.", "r²SCAN single point with band energies (11 atoms, 270 k-points, bands at 15 k-points): 37 s on 4 vCPUs (AMD EPYC).", "r²SCAN single point with density of states (11 atoms, 96 k-points, 768-point k-mesh for the density of states): 19 s on 16 vCPUs (AMD EPYC).", "r²SCAN+SOC single point with density of states (11 atoms, 96 k-points, 768-point k-mesh for the density of states): 75 s on 16 vCPUs (AMD EPYC).", "r²SCAN+SOC single point with band energies (11 atoms, 96 k-points, bands at 15 k-points): 30 s on 16 vCPUs (AMD EPYC).", "Together these used 2.6 vCPU-hours."]}}